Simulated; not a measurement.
{"step": "cyclo[CH(Si)CHCHCHCH]* → (Cp)* + Si*", "abbreviations": {"Cp": "cyclopentadienyl, C5H5"}, "face": "ScSi(010)", "about": "Part of a network of reactions for the thermal atomic layer deposition of ScSi on itself. The slab was cut from the crystal at rev-vdW-DF2's lattice (a = 3.975, b = 9.870, c = 3.658 Å), and is 7.6 Å thick, with its lowest 50% of atoms held and Sc and Si outermost. In rev-vdW-DF2 it had the lowest surface energy of 26 endings of 9 low-index faces that aren't polar, each in its smallest cell, at chemical potentials midway between those of the film's equilibria with its two neighbouring solids. In rev-vdW-DF2's tests of this slab with Cl, CO and an adatom, a finer k-mesh than the energies' moved an energy of adsorption by up to 0.01 eV (0.6%), a wider cell (where the site was the same) by 0.007 eV (0.3%), and more held layers by 0.02 eV (1.1%), where the percentages are of those energies' mean size. Its low work function can bring the program's warning of density in the vacuum, but 7.5 Å more vacuum moved the energies of HN(CH₃)₂, CH₃ and Br by at most 0.001 eV (0.1% of their binding).", "method": "Plane-wave PAW DFT in our DFT code. rev-vdW-DF2 made the structures and vibrations, from starts that learned potentials proposed, and r²SCAN+rVV10, optB88-vdW and RPBE are single points on those structures. optB88-vdW is close kin to rev-vdW-DF2, so their agreement shows little, and RPBE has no dispersion, so it binds large fragments too weakly. A star marks what is adsorbed. Each fragment is alone in its cell on a clean face, where a film that grows is crowded and rough. Energies are electronic, with no zero-point energy unless they say so. The slab is Sc32Si32, with its lowest 32 atoms held, in a cell of 1.16 nm² by 25 Å, with a dipole correction. Its k-mesh is 2×2 shifted for structures and 3×3 for energies, which are extrapolated from a Gaussian smearing of 0.2 eV. Each energy had a search for lower electronic states. rev-vdW-DF2's also tested for a magnet, and the other methods have spin only where it found one. Wavenumbers are with the slab held still, so by the reduced mass the stretch of a bond to one of its atoms is too low, by up to about half where that atom is much the lighter. Reactants and products are each at their lowest found, and apart, from runs that aren't among those timed here. Atoms count as bonded within 1.22 times the sum of their covalent radii plus 0.1 Å, and hollows of different stacking aren't told apart.", "search": "The learned potential PET-MAD began 18 scans and 40 guesses with the bonds half made, and refined the lowest, which it also tried at 24 other places. Another learned potential climbed from 32 copies of the lowest tops. DFT tried 3 of the lowest paths, and a lower one may exist. Moves between sites and conformers are taken to be faster than the step. One calculator jumped between all these structures, which is the likely cause of any warning on its trajectory's energy.", "known_errors": ["Against 15 barriers of small molecules on Ru, Rh, Ir and NiAl, derived from measurements (three are those of functionals that match molecular beams, one of them RPBE), the mean absolute error was 0.41 eV (46% of the mean size) in rev-vdW-DF2, 0.50 (55%) in r²SCAN+rVV10, 0.35 (39%) in optB88-vdW and 0.16 (18%) in RPBE. On average rev-vdW-DF2 put the 7 from the gas 0.56 eV (77%) too low, the 5 splittings on the surface 0.29 eV (31%) too low and the 3 recombinations 0.28 eV (22%) too high. In rev-vdW-DF2, 29 differences between them of over 0.2 eV (0.87 on average) were 58% off, and 86% had the right sign. So rev-vdW-DF2 missed our pass mark (0.2 eV and 25%, with differences under 50% off and 85% right in sign). RPBE met it. Trends between faces are barely tested. No measured case had a halogen, a precursor or a large ligand, or was on Mo or a silicide.", "A random 162 steps were searched again on PET-MAD alone, about three times as hard and from another seed. In rev-vdW-DF2 its top was over 0.1 eV lower (about 14% of a typical barrier) in 24, and that much higher in 11. Only 10 of the lower ones were converged saddles that lead to the products, and those were at most 0.5 eV lower.", "As a test of the program alone, VASP made r²SCAN+rVV10 single points on the same structures for 1099 steps of smaller fragments without spin. Its barriers differed from our DFT code's by a mean 0.004 eV (0.6% of their mean size), and by at most 0.03."], "outcome": "The top is a saddle that was converged on DFT's forces, with a negative curvature along its mode. DFT relaxations from its two sides gave the structures before and after it. Those could stop at 0.05 eV/Å, so either may be a shelf and no true minimum.", "top_above_the_reactants_eV": {"rev-vdW-DF2": 0.19, "r²SCAN+rVV10": 0.25, "optB88-vdW": 0.22, "RPBE": 0.28, "range": "0.09 eV, 38% of their mean size (0.06 eV without RPBE)"}, "reaction_energy_eV": {"rev-vdW-DF2": -1.38, "r²SCAN+rVV10": -1.51, "optB88-vdW": -1.4, "RPBE": -1.54, "range": "0.16 eV, 11% of their mean size (0.13 eV without RPBE)", "signs": "agree"}, "rates": {"about": "By transition-state theory, at kT/h over the highest in free energy of the top and the two sides, with no tunnelling, diffusion or count of equivalent paths. Where two fragments meet, a constant is per site, and is to be multiplied by both coverages. The adsorbate's atoms vibrate harmonically on a rigid slab, with imaginary modes and those under 50 cm⁻¹ raised to that, which understates the entropy of what is loosely bound.", "°C": [200, 300, 400], "forward": {"rev-vdW-DF2_zero_point_change_to_the_top_eV": -0.04, "rev-vdW-DF2_prefactor_over_the_top_at_300_°C_per_s": "1.2e+12", "log10_rate_constant_per_s": {"rev-vdW-DF2": [10.5, 10.8, 11.0], "r²SCAN+rVV10": [9.9, 10.3, 10.6], "optB88-vdW": [10.2, 10.6, 10.8], "RPBE": [9.5, 10.0, 10.3], "range": [1.0, 0.8, 0.7], "range_without_RPBE": [0.6, 0.5, 0.4]}}, "backward": {"rev-vdW-DF2_zero_point_change_to_the_top_eV": -0.06, "rev-vdW-DF2_prefactor_over_the_top_at_300_°C_per_s": "9.1e+11", "log10_rate_constant_per_s": {"rev-vdW-DF2": [-4.1, -1.3, 0.7], "r²SCAN+rVV10": [-6.2, -3.0, -0.8], "optB88-vdW": [-4.6, -1.7, 0.3], "RPBE": [-6.8, -3.5, -1.2], "range": [2.7, 2.2, 1.9], "range_without_RPBE": [2.1, 1.7, 1.5]}}}, "in_rev-vdW-DF2": {"apart": {"cyclo[CH(Si)CHCHCHCH]*": "Si to 2 Sc and 1 Si; C to 1 Sc (×2)", "(Cp)*": "C to 1 Sc (×5)", "Si*": "Si to 4 Sc and 1 Si"}, "along_the_path": {"before": {"eV_against_the_top_on_the_structures_mesh": 0.0, "parting_Si1–C2_Å": 2.0, "bonded": "Si to 3 Sc and 1 Si; C to 1 Sc (×4); C to 2 Sc"}, "top": {"eV_against_the_top_on_the_structures_mesh": 0.0, "parting_Si1–C2_Å": 2.04, "bonded": "Si to 3 Sc and 1 Si; C to 1 Sc (×5)"}, "after": {"eV_against_the_top_on_the_structures_mesh": -0.79, "parting_Si1–C2_Å": 3.21, "bonded": "Si to 4 Sc and 1 Si; C to 1 Sc (×4); C to 2 Sc"}}, "at_the_top": {"bonds_to_the_slab_Å": {"Si1–Si(s)": [2.32], "Si1–Sc(s)": [2.74, 2.75, 3.26], "C2–Sc(s)": [2.74], "C4–Sc(s)": [2.53], "C6–Sc(s)": [2.53], "C8–Sc(s)": [2.56], "C10–Sc(s)": [2.59]}, "own_bonds_Å": {"Si1–C2": 2.04, "C2–C4": 1.5, "C4–C6": 1.43, "C6–C8": 1.42, "C2–C10": 1.49, "C8–C10": 1.39}, "bader_charge_e": -1.24, "bader_charges_e": {"Si1": -0.16, "C2": -0.5, "C4": -0.25, "C6": -0.14, "C8": -0.12, "C10": -0.15}, "work_function_eV": {"clean": 2.93, "with_it": 3.19}, "d_band_centre_of_the_bonded_atoms_when_clean_eV": 1.38, "largest_move_of_a_slab_atom_Å": 0.39, "wavenumbers_cm-1": "44 86 112 143 164 240 253 271 304 545 567 678 704 724 795 806 856 866 936 967 1013 1038 1067 1139 1225 1315 1367 1424 2843 2973 3096 3111 3133", "structure_Å": "Si1 0.00 0.00 1.58; C2 0.76 -1.52 2.71; H3 0.77 -0.98 3.68; C4 2.11 -2.03 2.30; H5 3.02 -1.42 2.41; C6 2.11 -3.45 2.42; H7 3.00 -4.08 2.38; C8 0.79 -3.88 2.73; H9 0.49 -4.92 2.83; C10 -0.05 -2.78 2.81; H11 -1.11 -2.79 3.03; Si(s) 0.44 -0.38 -0.66; Sc(s) -2.26 -0.34 0.05; Sc(s) 0.76 -2.92 0.36; Sc(s) 0.23 2.29 0.10"}}, "doubts": ["Some of these results are doubtful; see the notes after them."], "notes_on_the_results": {"doubts": ["On a rigid slab the saddle has no imaginary mode, so its lowest one is left out of the rates."]}, "run_times": ["a search for a fragment's poses with the learned potential PET-MAD (75 atoms): 583 s on 16 vCPUs (AMD EPYC).", "a search for a step's saddles with the learned potential PET-MAD (75 atoms): 1,188 s on 16 vCPUs (Intel Xeon).", "rev-vdW-DF2 search for a saddle and its ends in our DFT code, with the learned potential PET-MAD choosing the steps (75 atoms): 2,718 s on 16 vCPUs (Intel Xeon).", "rev-vdW-DF2 relaxation of a slab in our DFT code (64 atoms): 66 s on 16 vCPUs (Intel Xeon).", "rev-vdW-DF2 single point on a slab in our DFT code, with a search for lower electronic states, 3 runs (64 to 75 atoms): 26 to 242 s each on 16 vCPUs (AMD EPYC, Intel Xeon).", "r²SCAN+rVV10 single point on a slab in our DFT code, with a search for lower electronic states, 2 runs (64 to 75 atoms): 99 to 263 s each on 16 vCPUs (AMD EPYC, Intel Xeon).", "optB88-vdW single point on a slab in our DFT code, with a search for lower electronic states, 2 runs (64 to 75 atoms): 34 to 44 s each on 16 vCPUs (AMD EPYC).", "RPBE single point on a slab in our DFT code, with a search for lower electronic states, 2 runs (64 to 75 atoms): 48 to 57 s each on 16 vCPUs (Intel Xeon).", "searches for saddles and their ends with a learned potential, and not DFT (75 atoms): 30 s on one shared H100.", "rev-vdW-DF2 force constants of an adsorbate by finite differences in our DFT code, 2 runs (75 atoms): 636 to 671 s each on 16 vCPUs (Intel Xeon)."]}